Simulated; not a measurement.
{"formula": "Zr2NiPd3Al2", "space_group": "P3m1", "property": "optical response and colour of a metal", "method": {"name": "r²SCAN", "program": "dft", "known_error": "In our tests on 21 metals, its reflectance near 633 nm missed the measured one by 4 percentage points in the median, but by 19 to 28 in copper, TiN and AuAl₂, and in an earlier test by 38 in VN."}, "notes": ["The spectrum is that of independent particles, without local fields or spin–orbit coupling. The free electrons' damping isn't calculated, but taken as 0.1 eV. The transitions between bands are smeared by 0.1 eV, and their lifetimes, which would smooth peaks and dips, are left out.", "A reflectance is a flat surface's at normal incidence, and the colour is that of its mirror reflection in daylight. They and ε are means over polarisations. The film is free-standing and has that mean ε, and the sunlight is AM1.5G. The sphere is far smaller than the wavelength, and a value for a range is a mean over photon energy. The dip is the lowest clear local minimum from 390 to 750 nm, and its place is only rough.", "The lowest plasmon is taken as the first energy at which ε₁ rises through zero with an ε₂ under 2, or under 5 if that zero is sharp. The strongest peak of energy loss can lie far higher. Over 8 eV ε₁ often grazes zero, so the plasmon can be many eV wide, and another zero could have counted. Its energy hasn't been tested against measurement."], "values": {"unscreened_plasma_energy_of_free_electrons_eV": 4.37, "least_unscreened_plasma_energy_over_polarisations_eV": 3.43, "polarisation_of_plasmon_and_onset": "across c", "lowest_plasmon_eV": 13.93, "interband_onset_eV": null, "reflectance_percent": {"450 nm": 50, "550 nm": 46, "633 nm": 40, "650 nm": 38}, "permittivity_at_633_nm": {"ε1": 9.5, "ε2": 12}, "dip_in_reflectance": {"wavelength_nm": 670, "reflectance_percent": 36}, "interband_ε2": {"0.5 eV": 38, "0.75 eV": 28, "1 eV": 24, "1.25 eV": 15, "1.5 eV": 12, "2 eV": 13, "3 eV": 16, "5 eV": 7.8}, "colour_CIELAB": {"L*": 73, "a*": -3, "b*": -5, "C*": 6}, "sunlight_absorbed_by_an_opaque_piece_percent": 48, "daylight_through_a_10_nm_film_percent": 26, "width_of_hyperbolic_range_eV": 0.0, "absorption_of_a_small_sphere_in_water_um2_per_um3": {"400 to 700 nm": 12, "700 to 1350 nm": 8.5}, "mean_interband_ε2_from_800_to_2500_nm": 22}, "structure": {"cell": {"a": 4.231, "c": 8.494}, "sites": [["Zr", "1a", 0, 0, 0], ["Zr", "1b", "1/3", "2/3", 0.4836], ["Ni", "1a", 0, 0, 0.3245], ["Pd", "1a", 0, 0, 0.6503], ["Pd", "1b", "1/3", "2/3", 0.16], ["Pd", "1b", "1/3", "2/3", 0.8274], ["Al", "1c", "2/3", "1/3", 0.2552], ["Al", "1c", "2/3", "1/3", 0.7395]], "relaxed_in": "r²SCAN", "starting_structure": "a calculated one from the Open Quantum Materials Database"}, "ground_state": {"method": "r²SCAN", "program": "dft", "energy_above_hull_meV_per_atom": 17, "magnetic_order": "none"}, "notes_on_the_results": {"notes": ["The free electrons' plasma energy is 4.37 eV (4.8 across c and 3.4 along c). The plasmon is given for light polarised across c, where the crystal conducts best. That polarisation's ε₁ first rises through zero at 1.63 eV, but with an ε₂ of 9.6 that is too damped to count as a plasmon. The lowest zero that is sharp, or has little loss, is the plasmon at 13.93 eV.", "Up to 8 eV, the mean ε₂ of the transitions between bands has a local peak of 19 at 2.4 eV. For light polarised across c, the ε₂ of the transitions between bands is already over 1 at 0.3 eV, the lowest energy that is looked at, so no onset is given. A clear window, in which it stays under 1 just above the plasmon, is looked for only where the plasmon lies under 5 eV.", "At 633 nm, depending on the polarisation, it reflects 38% across c and 43% along c, a contrast of 5 points.", "Between 0.5 and 5 eV, a small sphere of it in water absorbs with its most prominent peak at 1.64 eV, where its cross-section for each volume is 13 μm² per μm³ and ε is 0.28 + 9.5i for the polarisation that absorbs most. By 5 eV that cross-section has risen further, to 65. The sphere's plasmon needs ε₁ near −3.5 and a small ε₂.", "From 0.68 eV to 1.62 eV, ε₁ is negative for one polarisation and positive for another, and that is the widest of several such stretches. But to count as hyperbolic it has to be larger in size than ε₂ in both, and no such range is 0.05 eV wide. Within that stretch it comes nearest at 1.43 eV, where ε is −5.2 + 11i across c and 8.5 + 17i along c."]}, "run_times": {"this_property": ["r²SCAN single point with independent-particle optics (8 atoms, 500 k-points, 122 bands, k·p interpolation between the k-points): 75 s on 4 vCPUs (AMD EPYC)."]}}